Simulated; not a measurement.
{"material": "Mg₀.₁₈₇₅Zn₀.₈₁₂₅O/ZnO on ZnO(10−10)", "family": "junctions of wurtzite nitrides and oxides", "design": {"substrate": "ZnO", "face": "10-10", "first": "Mg0.1875Zn0.8125O", "second": "ZnO"}, "junction": "Mg₀.₁₈₇₅Zn₀.₈₁₂₅O/ZnO on ZnO(10−10)", "substrate": "ZnO", "face": "10-10", "method": "VASP. Each layer is strained to the substrate's lattice and relaxed in r²SCAN+rVV10. Its band edges are HSE06's, plus the shift that spin–orbit coupling gives the valence edge in r²SCAN. A superlattice of the two, relaxed in r²SCAN, lines them up. An alloy's conduction edge is the centre of its lowest unfolded valley.", "check_against_measurements": {"summary": "Against ten measured wurtzite junctions, all with GaN or ZnO as one side, changes in the barrier for holes were worse than predicting none. That comes from ScAlN on GaN, which missed a second-hand value (Jin et al., 2020, as quoted by Lonergan et al., 2026) by 0.79 eV. Our DFT code gives the same barrier within 0.01, and the cause is unchecked. Scandium was left out of these rules after that was seen. The other nine missed by 0.07 on average, where their measured barriers average only 0.11 and none is over 0.25, so they miss the bar too. Of four barriers for electrons, two came out at about half the measured value, and one at over twice it. Larger barriers are unchecked, and the gaps weren't scored.", "properties": {"barrier for electrons": {"bar": "missed, with only four measured junctions against the six needed, which were 0.18 eV off on barriers that average 0.33", "least_change_taken_as_resolved": "0.35 eV"}, "barrier for holes": {"bar": "missed, with an error in a change of 0.25 eV, or 0.09 without one junction with scandium, where predicting no change has 0.17 and the bar is half of that", "least_change_taken_as_resolved": "0.35 eV"}}, "failed": {"barrier for holes, counting one junction with scandium, which was then left out of the family": "an error in a change of 0.25 eV, against a bar of 0.09 and 0.17 for predicting no change"}}, "limits": "The atoms are at rest and the interfaces abrupt. Each layer is taken as coherent and uniform, whether or not it could be grown so. This method's gaps are mostly too small, by up to about 0.3 eV in cubic III–V compounds, 0.5 in cubic II–VI ones and 0.9 in ZnO, so it can close a narrow gap that is really open. An alloy's small cell can split its top valence bands without any strain, which lifts its valence edge. The small cell also mixes the valleys, so the conduction edge can lie 0.3 eV above the cell's lowest level, and is then uncertain by about 0.1.", "definition": "A barrier is the step in energy that a carrier meets in passing from the first layer into the second, as the mean of the superlattice's two interfaces. For electrons it is the second layer's conduction edge less the first's, and for holes the first layer's valence edge less the second's.", "barriers_eV": {"HSE06": {"electrons": -0.232, "holes": -0.142}, "HSE06 with spin–orbit coupling": {"electrons": -0.232, "holes": -0.141}}, "alignment_as_calculated": "of type I, with both carriers in the second layer, though its smaller barrier is near enough to zero for the method's error to change the type", "first_layer": {"material": "Mg0.1875Zn0.8125O", "cell": "one special quasirandom structure of 32 atoms", "unstrained_a_by_Vegards_law_A": 3.229, "mean_strain_in_plane_percent": 0.01, "strain_along_growth_axis_percent": 0.04, "mean_tensile_stress_in_plane_GPa": 0.3, "mean_bond_lengths_A": {"Mg–O": 1.96, "Zn–O": 1.973}, "band_gap_eV": {"HSE06": 2.864, "HSE06 with spin–orbit coupling": 2.844}, "HSE06_valleys_above_conduction_edge_eV": {"Γ": [0.0], "U": [4.61, 4.59, 4.61], "M": [5.2, 5.17, 5.2], "K": [6.38]}, "r2SCAN_splitting_of_top_two_valence_bands_by_strain_and_the_cells_low_symmetry_eV": 0.035, "structure_before_relaxing": {"cell_A": [[10.428, 0.0, 0.0], [0.0, 6.456, 0.0], [0.0, -3.228, 5.592]], "symbols": ["Mg", "O", "Zn", "O", "Zn", "O", "Zn", "O", "Mg", "O", "Zn", "O", "Zn", "O", "Mg", "O", "Zn", "O", "Zn", "O", "Zn", "O", "Zn", "O", "Zn", "O", "Zn", "O", "Zn", "O", "Zn", "O"], "positions_A": [[1.304, 0.0, 1.864], [3.259, 0.0, 1.864], [3.91, 1.614, 0.932], [0.652, 1.614, 0.932], [1.304, -1.614, 4.66], [3.259, -1.614, 4.66], [3.91, 0.0, 3.728], [0.652, 0.0, 3.728], [1.304, 3.228, 1.864], [3.259, 3.228, 1.864], [3.91, 4.842, 0.932], [0.652, 4.842, 0.932], [1.304, 1.614, 4.66], [3.259, 1.614, 4.66], [3.91, 3.228, 3.728], [0.652, 3.228, 3.728], [6.518, 0.0, 1.864], [8.473, 0.0, 1.864], [9.124, 1.614, 0.932], [5.866, 1.614, 0.932], [6.518, -1.614, 4.66], [8.473, -1.614, 4.66], [9.124, 0.0, 3.728], [5.866, 0.0, 3.728], [6.518, 3.228, 1.864], [8.473, 3.228, 1.864], [9.124, 4.842, 0.932], [5.866, 4.842, 0.932], [6.518, 1.614, 4.66], [8.473, 1.614, 4.66], [9.124, 3.228, 3.728], [5.866, 3.228, 3.728]]}, "structure_after_relaxing": {"cell_A": [[10.428, 0.0, 0.0], [0.0, 6.456, 0.0], [0.0, -3.228, 5.595]], "symbols": ["Mg", "O", "Zn", "O", "Zn", "O", "Zn", "O", "Mg", "O", "Zn", "O", "Zn", "O", "Mg", "O", "Zn", "O", "Zn", "O", "Zn", "O", "Zn", "O", "Zn", "O", "Zn", "O", "Zn", "O", "Zn", "O"], "positions_A": [[1.278, 0.0, 1.862], [3.251, -0.0, 1.867], [3.898, 1.625, 0.942], [0.667, 1.613, 0.946], [1.291, -1.607, 4.681], [3.275, -1.62, 4.666], [3.895, -0.0, 3.735], [0.668, 0.0, 3.725], [1.274, 3.228, 1.859], [3.245, 3.228, 1.883], [3.898, 4.831, 0.942], [0.667, 4.843, 0.946], [1.291, 1.608, 4.681], [3.275, 1.62, 4.666], [3.889, 3.228, 3.732], [0.682, 3.228, 3.728], [6.509, 0.0, 1.858], [8.491, 0.0, 1.859], [9.119, 1.613, 0.917], [5.88, 1.617, 0.929], [6.505, -1.619, 4.654], [8.482, -1.616, 4.653], [9.117, -0.0, 3.729], [5.877, -0.0, 3.723], [6.519, 3.228, 1.869], [8.499, 3.228, 1.862], [9.119, 4.843, 0.917], [5.88, 4.839, 0.929], [6.505, 1.619, 4.654], [8.482, 1.616, 4.653], [9.131, 3.228, 3.732], [5.857, 3.228, 3.723]]}}, "second_layer": {"material": "ZnO", "cell": "four atoms", "unstrained_a_by_Vegards_law_A": 3.228, "mean_strain_in_plane_percent": 0.0, "strain_along_growth_axis_percent": 0.02, "mean_tensile_stress_in_plane_GPa": 0.0, "mean_bond_lengths_A": {"Zn–O": 1.97}, "band_gap_eV": {"HSE06": 2.49, "HSE06 with spin–orbit coupling": 2.471}, "HSE06_valleys_above_conduction_edge_eV": {"Γ": [-0.0], "U": [4.82, 4.82, 4.82], "M": [5.34, 5.34, 5.34], "K": [6.86]}, "r2SCAN_splitting_of_top_two_valence_bands_eV": 0.036, "structure_before_relaxing": {"cell_A": [[5.214, 0.0, 0.0], [0.0, 3.228, 0.0], [0.0, -1.614, 2.796]], "symbols": ["Zn", "O", "Zn", "O"], "positions_A": [[1.304, 0.0, 1.864], [3.259, 0.0, 1.864], [3.91, 1.614, 0.932], [0.652, 1.614, 0.932]]}, "structure_after_relaxing": {"cell_A": [[5.214, 0.0, 0.0], [0.0, 3.228, 0.0], [0.0, -1.614, 2.796]], "symbols": ["Zn", "O", "Zn", "O"], "positions_A": [[1.293, 0.0, 1.864], [3.269, -0.0, 1.864], [3.9, 1.614, 0.932], [0.662, 1.614, 0.932]]}}, "superlattice_before_relaxing": {"cell_A": [[10.428, 0.0, 0.0], [0.0, 6.456, 0.0], [0.0, 0.0, 22.374]], "symbols": ["Mg", "O", "Zn", "O", "Zn", "O", "Zn", "O", "Mg", "O", "Zn", "O", "Zn", "O", "Mg", "O", "Zn", "O", "Zn", "O", "Zn", "O", "Zn", "O", "Zn", "O", "Zn", "O", "Zn", "O", "Zn", "O", "Mg", "O", "Zn", "O", "Zn", "O", "Zn", "O", "Mg", "O", "Zn", "O", "Zn", "O", "Mg", "O", "Zn", "O", "Zn", "O", "Zn", "O", "Zn", "O", "Zn", "O", "Zn", "O", "Zn", "O", "Zn", "O", "Zn", "O", "Zn", "O", "Zn", "O", "Zn", "O", "Zn", "O", "Zn", "O", "Zn", "O", "Zn", "O", "Zn", "O", "Zn", "O", "Zn", "O", "Zn", "O", "Zn", "O", "Zn", "O", "Zn", "O", "Zn", "O", "Zn", "O", "Zn", "O", "Zn", "O", "Zn", "O", "Zn", "O", "Zn", "O", "Zn", "O", "Zn", "O", "Zn", "O", "Zn", "O", "Zn", "O", "Zn", "O", "Zn", "O", "Zn", "O", "Zn", "O", "Zn", "O"], "positions_A": [[1.278, 0.0, 1.862], [3.251, 6.456, 1.867], [3.898, 1.625, 0.942], [0.667, 1.613, 0.946], [1.291, 4.849, 4.681], [3.275, 4.836, 4.666], [3.895, 6.456, 3.735], [0.668, 0.0, 3.725], [1.274, 3.228, 1.859], [3.245, 3.228, 1.883], [3.898, 4.831, 0.942], [0.667, 4.843, 0.946], [1.291, 1.608, 4.681], [3.275, 1.62, 4.666], [3.889, 3.228, 3.732], [0.682, 3.228, 3.728], [6.509, 0.0, 1.858], [8.491, 0.0, 1.859], [9.119, 1.613, 0.917], [5.88, 1.617, 0.929], [6.505, 4.837, 4.654], [8.482, 4.84, 4.653], [9.117, 6.456, 3.729], [5.877, 6.456, 3.723], [6.519, 3.228, 1.869], [8.499, 3.228, 1.862], [9.119, 4.843, 0.917], [5.88, 4.839, 0.929], [6.505, 1.619, 4.654], [8.482, 1.616, 4.653], [9.131, 3.228, 3.732], [5.857, 3.228, 3.723], [1.278, 3.228, 7.457], [3.251, 3.228, 7.462], [3.898, 4.853, 6.537], [0.667, 4.841, 6.541], [1.291, 1.621, 10.276], [3.275, 1.608, 10.261], [3.895, 3.228, 9.33], [0.668, 3.228, 9.32], [1.274, 0.0, 7.454], [3.245, 6.456, 7.478], [3.898, 1.603, 6.537], [0.667, 1.615, 6.541], [1.291, 4.836, 10.276], [3.275, 4.848, 10.261], [3.889, 6.456, 9.327], [0.682, 0.0, 9.323], [6.509, 3.228, 7.453], [8.491, 3.228, 7.454], [9.119, 4.841, 6.512], [5.88, 4.845, 6.524], [6.505, 1.609, 10.249], [8.482, 1.612, 10.249], [9.117, 3.228, 9.324], [5.877, 3.228, 9.318], [6.519, 0.0, 7.464], [8.499, 0.0, 7.457], [9.119, 1.615, 6.512], [5.88, 1.611, 6.524], [6.505, 4.847, 10.249], [8.482, 4.844, 10.249], [9.131, 6.456, 9.327], [5.857, 0.0, 9.318], [1.293, 0.0, 13.054], [3.269, -0.0, 13.054], [3.9, 1.614, 12.122], [0.662, 1.614, 12.122], [1.293, 4.842, 15.85], [3.269, 4.842, 15.85], [3.9, 6.456, 14.918], [0.662, -0.0, 14.918], [1.293, 3.228, 18.646], [3.269, 3.228, 18.646], [3.9, 4.842, 17.714], [0.662, 4.842, 17.714], [1.293, 1.614, 21.442], [3.269, 1.614, 21.442], [3.9, 3.228, 20.51], [0.662, 3.228, 20.51], [1.293, 3.228, 13.054], [3.269, 3.228, 13.054], [3.9, 4.842, 12.122], [0.662, 4.842, 12.122], [1.293, 1.614, 15.85], [3.269, 1.614, 15.85], [3.9, 3.228, 14.918], [0.662, 3.228, 14.918], [1.293, 0.0, 18.646], [3.269, -0.0, 18.646], [3.9, 1.614, 17.714], [0.662, 1.614, 17.714], [1.293, 4.842, 21.442], [3.269, 4.842, 21.442], [3.9, 6.456, 20.51], [0.662, -0.0, 20.51], [6.507, 0.0, 13.054], [8.483, -0.0, 13.054], [9.114, 1.614, 12.122], [5.876, 1.614, 12.122], [6.507, 4.842, 15.85], [8.483, 4.842, 15.85], [9.114, 6.456, 14.918], [5.876, -0.0, 14.918], [6.507, 3.228, 18.646], [8.483, 3.228, 18.646], [9.114, 4.842, 17.714], [5.876, 4.842, 17.714], [6.507, 1.614, 21.442], [8.483, 1.614, 21.442], [9.114, 3.228, 20.51], [5.876, 3.228, 20.51], [6.507, 3.228, 13.054], [8.483, 3.228, 13.054], [9.114, 4.842, 12.122], [5.876, 4.842, 12.122], [6.507, 1.614, 15.85], [8.483, 1.614, 15.85], [9.114, 3.228, 14.918], [5.876, 3.228, 14.918], [6.507, 0.0, 18.646], [8.483, -0.0, 18.646], [9.114, 1.614, 17.714], [5.876, 1.614, 17.714], [6.507, 4.842, 21.442], [8.483, 4.842, 21.442], [9.114, 6.456, 20.51], [5.876, -0.0, 20.51]]}, "superlattice_after_relaxing": {"cell_A": [[10.428, 0.0, 0.0], [0.0, 6.456, 0.0], [0.0, 0.0, 22.374]], "symbols": ["Mg", "O", "Zn", "O", "Zn", "O", "Zn", "O", "Mg", "O", "Zn", "O", "Zn", "O", "Mg", "O", "Zn", "O", "Zn", "O", "Zn", "O", "Zn", "O", "Zn", "O", "Zn", "O", "Zn", "O", "Zn", "O", "Mg", "O", "Zn", "O", "Zn", "O", "Zn", "O", "Mg", "O", "Zn", "O", "Zn", "O", "Mg", "O", "Zn", "O", "Zn", "O", "Zn", "O", "Zn", "O", "Zn", "O", "Zn", "O", "Zn", "O", "Zn", "O", "Zn", "O", "Zn", "O", "Zn", "O", "Zn", "O", "Zn", "O", "Zn", "O", "Zn", "O", "Zn", "O", "Zn", "O", "Zn", "O", "Zn", "O", "Zn", "O", "Zn", "O", "Zn", "O", "Zn", "O", "Zn", "O", "Zn", "O", "Zn", "O", "Zn", "O", "Zn", "O", "Zn", "O", "Zn", "O", "Zn", "O", "Zn", "O", "Zn", "O", "Zn", "O", "Zn", "O", "Zn", "O", "Zn", "O", "Zn", "O", "Zn", "O", "Zn", "O"], "positions_A": [[1.281, -0.0, 1.856], [3.247, 6.456, 1.87], [3.897, 1.622, 0.949], [0.671, 1.612, 0.947], [1.29, 4.847, 4.672], [3.274, 4.832, 4.66], [3.893, 6.456, 3.736], [0.67, -0.0, 3.716], [1.28, 3.228, 1.847], [3.245, 3.228, 1.886], [3.897, 4.834, 0.949], [0.671, 4.844, 0.947], [1.29, 1.609, 4.672], [3.274, 1.624, 4.66], [3.892, 3.228, 3.732], [0.682, 3.228, 3.714], [6.51, -0.0, 1.872], [8.49, 0.0, 1.865], [9.122, 1.613, 0.924], [5.875, 1.616, 0.943], [6.507, 4.836, 4.663], [8.484, 4.84, 4.659], [9.12, 6.456, 3.732], [5.876, 6.456, 3.735], [6.516, 3.228, 1.88], [8.494, 3.228, 1.867], [9.122, 4.843, 0.924], [5.875, 4.84, 0.943], [6.507, 1.62, 4.663], [8.485, 1.616, 4.659], [9.131, 3.228, 3.732], [5.854, 3.228, 3.733], [1.283, 3.228, 7.446], [3.249, 3.228, 7.454], [3.896, 4.854, 6.531], [0.672, 4.841, 6.537], [1.294, 1.62, 10.26], [3.275, 1.604, 10.245], [3.894, 3.228, 9.32], [0.671, 3.228, 9.305], [1.28, -0.0, 7.44], [3.245, 6.456, 7.474], [3.896, 1.602, 6.531], [0.672, 1.615, 6.537], [1.294, 4.835, 10.26], [3.275, 4.852, 10.245], [3.892, 6.456, 9.317], [0.684, -0.0, 9.306], [6.51, 3.228, 7.461], [8.491, 3.228, 7.458], [9.122, 4.841, 6.518], [5.877, 4.843, 6.53], [6.509, 1.607, 10.25], [8.485, 1.612, 10.252], [9.12, 3.228, 9.326], [5.877, 3.228, 9.324], [6.517, -0.0, 7.466], [8.496, 0.0, 7.46], [9.122, 1.615, 6.518], [5.877, 1.612, 6.53], [6.509, 4.849, 10.25], [8.485, 4.845, 10.252], [9.132, 6.456, 9.327], [5.854, -0.0, 9.32], [1.295, -0.0, 13.054], [3.271, 0.0, 13.047], [3.898, 1.618, 12.11], [0.661, 1.614, 12.121], [1.293, 4.842, 15.853], [3.269, 4.843, 15.849], [3.9, 6.456, 14.912], [0.662, -0.0, 14.918], [1.294, 3.228, 18.652], [3.27, 3.228, 18.649], [3.9, 4.843, 17.714], [0.662, 4.842, 17.718], [1.29, 1.613, 21.452], [3.269, 1.615, 21.452], [3.9, 3.228, 20.516], [0.662, 3.228, 20.516], [1.294, 3.228, 13.057], [3.268, 3.228, 13.051], [3.898, 4.838, 12.11], [0.661, 4.841, 12.121], [1.293, 1.614, 15.853], [3.269, 1.614, 15.849], [3.901, 3.228, 14.915], [0.661, 3.228, 14.92], [1.295, -0.0, 18.651], [3.27, 0.0, 18.651], [3.9, 1.614, 17.714], [0.662, 1.614, 17.718], [1.29, 4.842, 21.452], [3.269, 4.842, 21.452], [3.9, 6.456, 20.518], [0.661, -0.0, 20.515], [6.505, -0.0, 13.052], [8.482, 0.0, 13.05], [9.113, 1.614, 12.118], [5.876, 1.613, 12.117], [6.506, 4.842, 15.852], [8.482, 4.842, 15.846], [9.114, 6.456, 14.914], [5.876, -0.0, 14.918], [6.506, 3.228, 18.651], [8.482, 3.228, 18.644], [9.114, 4.842, 17.711], [5.876, 4.842, 17.717], [6.504, 1.614, 21.452], [8.481, 1.614, 21.441], [9.114, 3.228, 20.507], [5.876, 3.228, 20.516], [6.506, 3.228, 13.05], [8.483, 3.228, 13.049], [9.113, 4.842, 12.118], [5.876, 4.842, 12.117], [6.506, 1.614, 15.852], [8.482, 1.614, 15.846], [9.114, 3.228, 14.914], [5.876, 3.228, 14.917], [6.506, -0.0, 18.652], [8.482, 0.0, 18.644], [9.114, 1.614, 17.711], [5.876, 1.614, 17.717], [6.504, 4.841, 21.452], [8.481, 4.842, 21.441], [9.113, 6.456, 20.507], [5.876, -0.0, 20.517]]}, "run_times": ["r²SCAN+rVV10 relaxation of a strained layer in VASP, 2 runs (4 to 32 atoms): 126 to 1,807 s each on 16 vCPUs (AMD EPYC).", "r²SCAN and HSE06 levels of a strained layer in VASP, 2 runs (4 to 32 atoms): 204 to 2,990 s each on 16 vCPUs (AMD EPYC).", "r²SCAN levels of a strained layer, without and with spin–orbit coupling, in VASP, 2 runs (4 to 32 atoms): 68 to 489 s each on 16 vCPUs (AMD EPYC).", "r²SCAN relaxation of the superlattice in VASP (128 atoms): 1,988 s on 60 vCPUs (Intel Xeon)."]}